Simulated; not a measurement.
{"formula": "Rb2CO3", "space_group": "P2_1/c", "property": "relaxed structure and ground state", "method": {"name": "RPBE", "program": "dft", "in_general": "The crystal is relaxed with density functional theory in a plane-wave PAW code, using RPBE, a GGA functional, with spin. DFT starts from a learned potential's guess (PET-MAD or PET-OMat) where that lies near the starting structure, and from the starting structure too where the guess goes far. A few collinear magnetic orders are tried wherever a moment survives, and the relaxation keeps the starting symmetry unless such an order lowers it. All this is at 0 K, for perfectly ordered crystals, without zero-point energy, spin–orbit coupling, a Hubbard U or long-range dispersion forces."}, "values": {"volume_Å3_per_atom": 21.2, "density_g_per_cm3": 3.01, "formation_energy_eV_per_atom": -1.638, "band_gap_eV": 3.06, "least_direct_gap_eV": 3.06, "magnetic_order": "none"}, "structure": {"cell": {"a": 6.125, "b": 10.395, "c": 7.996, "beta": 92.2}, "sites": [["Rb", "4e", 0.2472, 0.2212, 0.4765], ["Rb", "4e", 0.2535, 0.5805, 0.3227], ["C", "4e", 0.2493, 0.5859, 0.74], ["O", "4e", 0.0671, 0.6432, 0.7767], ["O", "4e", 0.2464, 0.0348, 0.1918], ["O", "4e", 0.4344, 0.649, 0.7485]], "relaxed_in": "RPBE", "starting_structure": "a measured one from the Crystallography Open Database", "before_relaxation": {"space_group": "P2_1/c", "cell": {"a": 5.875, "b": 10.129, "c": 7.307, "beta": 97.29}, "sites": [["Rb", "4e", 0.2386, 0.2344, 0.4765], ["Rb", "4e", 0.2568, 0.5824, 0.2965], ["C", "4e", 0.2623, 0.5824, 0.7557], ["O", "4e", 0.1015, 0.6343, 0.8344], ["O", "4e", 0.2449, 0.0373, 0.1994], ["O", "4e", 0.4406, 0.6501, 0.7333]]}}, "measured": ["Measured at an unlisted temperature: a = 5.875 Å, b = 10.129 Å, c = 7.307 Å and β = 97.29° (Chemistry - A European Journal 11, 1119, 2005; COD 1536449). The relaxed volume is 17.9% larger. In the measured cell, the relaxed fractional coordinates put the farthest atom 0.45 Å from its measured place. One Rb atom's nearest Rb in the measured crystal lies at 3.65 Å, and in the relaxed one those two lie 4.09 Å apart. One C atom's 3 nearest O in the measured crystal lie at a mean of 1.28 Å, and in the relaxed one the same atoms lie at a mean of 1.31 Å. Either the calculation or the measurement may be at fault, since published coordinates are often much less sure than the cell."], "notes_on_the_results": {"notes": ["Relaxed Rb₂CO₃: space group P2_1/c, 24 atoms in the primitive cell, 21.20 Å³ per atom, 3.01 g/cm³", "Neighbours: Rb1 has 6 O at 2.92 to 3.08 Å [RbO₆ octahedron, angles 79 to 112°]. Rb2 has 8 O (7 at 3.09 to 3.19 and 1 at 3.61 Å) and 4 C at 3.34 to 3.56 Å [1 more O at 3.90 Å]. C has 3 O at 1.31 Å and 1 Rb at 3.34 Å. O1 has 1 C at 1.31 Å and 4 Rb at 2.92 to 3.13 Å. O2 has 1 C at 1.31 Å and 5 Rb at 2.99 to 3.19 Å. O3 has 1 C at 1.31 Å and 5 Rb (4 at 2.98 to 3.12 and 1 at 3.61 Å). The shortest Rb–Rb distance is 3.93 Å.", "DFT ends in this structure both from the starting structure and from a learned potential's guess.", "Formation energy: −1.638 eV per atom, from bcc Rb (space group Im-3m), graphite (space group P6_3/mmc) and O₂ molecules.", "Magnetism: no moments survive from a start with parallel spins.", "Band gap (RPBE): 3.06 eV, direct, at Γ."]}, "run_times": {"this_calculation": ["RPBE single point, 3 runs (24 atoms): from 12 s (24 k-points, spin-polarised) to 22 s (72 k-points) on 4 vCPUs, summing to 46 s.", "RPBE relaxation, 2 runs (24 atoms, 24 k-points): 5 s (2 steps) and 13 s (8 steps) on 16 vCPUs.", "RPBE relaxation, 2 runs (24 atoms): 10 s (12 k-points, 2 steps) and 12 s (20 k-points, 7 steps) on 4 vCPUs.", "RPBE single point with band energies (24 atoms, 24 k-points, bands at 75 k-points): 7 s on 16 vCPUs (AMD EPYC).", "RPBE single point with band energies (24 atoms, 24 k-points, bands at 5 k-points): 15 s on 4 vCPUs (Intel Xeon).", "Together these used 12 vCPU-minutes."]}}